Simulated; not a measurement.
{"formula": "CaMg3GeN4", "space_group": "Cm", "property": "point defect", "of": {"defect": "Mg on Ca's site"}, "method": {"name": "HSE06 supercell at one k-point, with the atoms held where r²SCAN left them after a search in PBEsol, and corrected for its size", "program": "VASP 6.6.1, with our DFT code for the band gap and the permittivities, and pydefect 0.10.1 for the correction"}, "notes": ["Charges from +2 to −2 were calculated, in a supercell of 72 atoms whose images lie 10.6 Å apart. There, at one mean-value k-point, away from Γ, VASP relaxed 16 defect structures with PBEsol, and then, with r²SCAN, the best at each charge that the defect held. A relaxation stops, often at its first step in the second functional, once it is predicted to gain under 4 meV more in the first or 8 meV in the second, and that gain is counted. One that runs out of steps may have up to 50 meV left. The size correction (after Kumagai and Oba) uses a static permittivity of 10.5 to 15.8 by axis.", "An electron that might trap itself beside it wasn't sought. Only the nearest neighbours are listed, so longer bonds may be left out.", "The remaining notes are on the crystal's structure and ground state.", "The gap in r²SCAN is typically 20 to 30% too narrow, by our tests."], "caution": "Some of these results are doubtful; see the notes after them.", "values": {"host_band_gap_eV": 2.32, "stable_charges": null, "transition_levels": [{"charges": "+1/0", "above_valence_band_eV": null, "below_conduction_band_eV": null}]}, "structure": {"cell": {"a": 11.378, "b": 3.296, "c": 8.249, "beta": 131.99}, "sites": [["Ca", "2a", 0, 0, 0], ["Mg", "2a", 0.1413, 0, 0.7886], ["Mg", "2a", 0.3381, 0, 0.5367], ["Mg", "2a", 0.7895, 0, 0.152], ["Ge", "2a", 0.5856, 0, 0.3785], ["N", "2a", 0.1395, 0, 0.5378], ["N", "2a", 0.3815, 0, 0.1127], ["N", "2a", 0.5566, 0, 0.8377], ["N", "2a", 0.7257, 0, 0.333]], "relaxed_in": "r²SCAN", "starting_structure": "a calculated one, made by putting other elements into a structure from the Materials Project or the Crystallography Open Database and relaxing it with the learned potential PET-OMat"}, "ground_state": {"method": "r²SCAN", "program": "our DFT code", "energy_above_hull_meV_per_atom": 47, "magnetic_order": "none"}, "notes_on_the_results": {"notes": ["VASP then ran HSE06 on two of the defect's structures and on the perfect cell, with the atoms held. Those are the states that were stable in r²SCAN or might become so, and the hybrid hasn't tested any other charge. The valence-band top is the perfect cell's highest level, moved by r²SCAN's step from its k-point to the true top, and the gap of 2.3 eV is HSE06's by our DFT code.", "The study in r²SCAN has these doubts. A hole traps itself beside it by 0.24 eV, and in the perfect crystal by perhaps 0.24 eV, so the defect hardly binds it, and the energy and levels at a charge of +1 aren't counted. The hybrid ran only on its structures, so a level beside a charge of +1 isn't settled here either.", "As the Fermi level rises through the gap, the defect's charge seems to go from +1 to 0. (+1/0) isn't settled, and came out 0.06 eV above the valence-band top and 2.26 eV below the conduction-band bottom. No negative state was found to be stable in the gap.", "Counting from the valence-band top, the study from r²SCAN's energies, in the same gap, has (+1/0) at 0.24 eV. That study's energy at a charge of +1 isn't plain r²SCAN's, whose self-interaction tends to spread a carrier. The trapped hole's energy is taken from its orbital, as calculated in the same structure without that carrier. Not all of that study's levels are settled.", "At a charge of 0, it has 6 N at 2.25 to 2.82 Å, where Ca had 6 N at 2.47 to 2.72 Å. At a charge of +1, with one unpaired electron and 68% of the atoms' spin on two N, it has 6 N at 2.30 to 2.71 Å, where Ca had 6 N at 2.47 to 2.72 Å.", "The remaining notes are on the crystal's structure and ground state.", "The crystal lies 47 meV per atom above another structure of this formula, one built by analogy with a form of CaMg₃SiN₄, in space group I4_1/a."], "on_the_method": {"known_error": "This sort of defect wasn't checked systematically, but donors' levels deeper than 0.1 eV were 0.3 eV from measured ones on average, and anion vacancies' 0.5 eV."}}, "run_times": {"this_property": ["Our DFT code, r²SCAN single point (9 atoms, 81 k-points): 13 s on 4 vCPUs (Intel Xeon).", "Our DFT code, HSE06 single point with band energies (9 atoms, 81 k-points, bands at 2 k-points): 62 s on 16 vCPUs (Intel Xeon).", "Our DFT code, r²SCAN single point with band energies (9 atoms, 192 k-points, bands at 4 k-points): 18 s on 4 vCPUs (Intel Xeon).", "Our DFT code, r²SCAN DFPT Γ-point phonons, permittivity and Born charges with their ground state (9 atoms, 144 k-points, further k-points of its own for the field's response): 4.3 min on 4 vCPUs (Intel Xeon Platinum 8259CL).", "pydefect, finite-size charge corrections, 19 runs: 2 to 3 s each on 4 vCPUs, summing to 40 s.", "Its runs, timed or not, include those on the perfect crystal, and the semilocal search for the defect's structures."]}}